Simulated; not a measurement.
{"formula": "Zn2SnO4", "space_group": "Imma", "property": "point defect", "of": {"defect": "interstitial H"}, "method": {"name": "r²SCAN supercell at one k-point, searched from several starting structures in PBEsol, corrected for its size, and set against HSE06's band edges", "program": "VASP 6.6.1, with our DFT code for the band edges and the permittivity, and pydefect 0.10.1 for the correction", "known_error": "Hydrogen's levels were 0.07 eV from measured ones on average in eight semiconductors; formation energies were 0.5 eV off for Schottky and Frenkel pairs, nearly all in halides, and a like calculation of neutral oxygen vacancies was 0.8 eV off."}, "notes": ["Charges from +1 to −1 were calculated, in a supercell of 84 atoms whose images lie 10.5 Å apart. There, at one mean-value k-point, away from Γ, VASP relaxed 13 defect structures with PBEsol, and then, with r²SCAN, the best at each charge that the defect held. A relaxation stops, often at its first step in the second functional, once it is predicted to gain under 4 meV more in the first or 8 meV in the second, and that gain is counted. One that runs out of steps may have up to 50 meV left. The size correction (after Kumagai and Oba) uses a static permittivity of 10.7 to 11.2 by axis.", "Only its likeliest places were calculated, so a lower one may have been missed. Only the nearest neighbours are listed, so longer bonds may be left out. HSE06 often makes so wide a gap too narrow, by a few tenths of an eV or, in the widest, by over 2 eV, so levels may lie further from one edge or both than is given, and one just inside the true gap may be missed. The edges' error also passes into the formation energies of charged states, and of those with a shallow or localised carrier.", "The remaining notes are on the crystal's structure and ground state.", "The gap of an oxide of Zn, Cd, In or tetravalent Sn in r²SCAN is often half the real one."], "caution": "Some of these results are doubtful; see the notes after them.", "structure": {"cell": {"a": 5.996, "b": 6.236, "c": 8.672}, "sites": [["Zn", "4c", 0.25, 0.25, 0.25], ["Zn", "4e", 0, 0.25, 0.641], ["Sn", "4a", 0, 0, 0], ["O", "8h", 0, 0.0168, 0.2348], ["O", "8i", 0.2332, 0.25, 0.0008]], "relaxed_in": "r²SCAN", "starting_structure": "a calculated one from the Materials Project"}, "values": {"host_band_gap_eV": 2.82, "stable_charges": [1, 0], "transition_levels": [{"charges": "+1/0", "above_valence_band_eV": 2.79, "below_conduction_band_eV": 0.03, "kind": "shallow donor"}], "formation_energy_with_fermi_level_at_valence_band_top_eV": {"+1": -1.37, "0": 1.41}, "formation_energy_with_fermi_level_in_mid_gap_eV": 0.03, "growth_for_these_energies": {"favours_the_defect": "most", "chemical_potentials_from_elements_at_0_K_eV": {"H": -0.71}, "in_equilibrium_with": ["H₂ gas at 1000 K and 1 bar"]}}, "ground_state": {"method": "r²SCAN", "program": "our DFT code", "energy_above_hull_meV_per_atom": 19, "magnetic_order": "none"}, "notes_on_the_results": {"notes": ["Aligned by the mean electrostatic potential, HSE06's valence-band top lies 0.95 eV below r²SCAN's, and its conduction-band bottom 0.29 eV above r²SCAN's, whose gap is 1.58 eV with the supercell's settings. These values leave out spin–orbit coupling, which hardly changes the ground state's gap. Unless it is said below, a deep level stays put while those edges move, so its depth changes by that edge's shift.", "The level (+1/0) is shallow: no deeper state of its electron was found by a search that began in PBEsol, and a hydrogen-like model with a calculated band mass of 0.25 free-electron masses binds it by roughly 0.029 eV.", "At a charge of +1, it has 1 O at 1.01 Å.", "With the Fermi level at the valence-band top, the formation energy is 5.87 eV at a charge of −1. By these runs that charge is never stable, and in a larger cell the defect may not keep it.", "H₂ is taken as no richer than at 1000 K and 1 bar, and all else is at 0 K. Steam and hydrogen's other gaseous compounds are counted only as solids at 0 K, so in a crystal that hydrogen reduces easily the true formation energy is higher. With the Fermi level less than 1.37 eV above the valence-band top its energy is below zero, so it would form until it had pushed the Fermi level back.", "The remaining notes are on the crystal's structure and ground state.", "Learned potentials relaxed some other structures of this formula and put them higher, and DFT didn't calculate them, so one may still be lower."]}, "run_times": {"this_property": ["Our DFT code, r²SCAN single point (14 atoms, 4×4×4 k-mesh): 7 s on 4 vCPUs (AMD EPYC).", "Our DFT code, HSE06 single point (14 atoms, 4×4×4 k-mesh): 36 s on 16 vCPUs (AMD EPYC).", "Our DFT code, r²SCAN single point with band energies (14 atoms, 5×5×5 k-mesh, bands at 4 k-points): 9 s on 4 vCPUs (AMD EPYC).", "Our DFT code, r²SCAN DFPT Γ-point phonons, permittivity and Born charges with their ground state (14 atoms, 5×5×5 k-mesh, further k-points of its own for the field's response): 59 s on 16 vCPUs (AMD EPYC).", "pydefect, finite-size charge corrections, 13 runs: 2 to 3 s each on 4 vCPUs (AMD EPYC), summing to 27 s.", "Its runs, timed or not, include those on the perfect crystal, and any on an element, but not those behind its hull of competing phases."]}}